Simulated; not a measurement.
{"formula": "Cs5RuO4F2", "space_group": "Amm2", "property": "magnetic ground state among collinear orders", "method": {"name": "r²SCAN+rVV10", "program": "dft", "known_error": "On insulators without a U in our tests, it told rightly whether a magnet has a net moment or is an antiferromagnet in 124 of 135, missed measured ordered moments by 0.4 μB on average, and gave an order to 9 of 22 that really have none. Its competing phases and elements may have used any of our builds. Put on one zero, their energies agreed within 0.13 meV per atom in nine of ten, but about one magnetic run in fifty ended in another state."}, "notes": ["The moments are spins alone, and a site's is that within a sphere whose radius is about 0.4 of its atom's shortest bond. That holds only a third to three quarters of a 4d or 5d ion's spin.", "A label such as O1 counts that element's sites, in the structure's order.", "Without a U, the gap in r²SCAN+rVV10 of a compound with moments on an open d shell can be several times too narrow."], "caution": "Some of these results are doubtful; see the notes after them.", "structure": {"cell": {"a": 8.37, "b": 10.336, "c": 6.974}, "sites": [["Cs", "2a", 0, 0, 0], ["Cs", "8f", 0.2659, 0.1834, 0.4873], ["Ru", "2b", 0.5, 0, -0.0129], ["O", "4c", 0.3263, 0, 0.1463], ["O", "4e", 0.5, 0.1367, 0.8192], ["F", "4d", 0, 0.2301, 0.744]], "relaxed_in": "r²SCAN+rVV10", "starting_structure": "a calculated one from the Alexandria database"}, "values": {"magnetic_order": "ferromagnetic", "kind_of_order_is_decided_in_this_method": false, "net_moment_μB_per_formula_unit": 1.0, "magnetisation_T": 0.039, "site_moments_μB": {"Ru": 0.44, "O1": 0.07, "O2": 0.08}, "list_of_orders": [{"order": "parallel spins", "energy_meV_per_magnetic_atom": 0}, {"order": "spins opposed in half of the Ru–Ru pairs at 6.23 Å and all at 8.37 Å (1.3 μB on Ru)", "energy_meV_per_magnetic_atom": 265}, {"order": "spins opposed in half of the Ru–Ru pairs at 6.23 Å and none at 8.37 Å (1.3 μB on Ru)", "energy_meV_per_magnetic_atom": 265}, {"order": "spins opposed in none of the Ru–Ru pairs at 6.23 Å and all at 8.37 Å (1.3 μB on Ru)", "energy_meV_per_magnetic_atom": 266}, {"order": "spins opposed in all of the Ru–Ru pairs at 6.23 Å and all at 8.37 Å (1.3 μB on Ru)", "energy_meV_per_magnetic_atom": 267}]}, "ground_state": {"method": "r²SCAN+rVV10", "program": "dft", "energy_above_hull_meV_per_atom": 56}, "notes_on_the_results": {"notes": ["By their coarse meshes of k-points, the list's energies can be several meV off.", "The magnetic order is undecided, since the lowest states are too close to rank with confidence. One of them has opposed spins and no net moment, and the values are for another.", "This is the lowest state found from eight collinear starts. The list's distances and energies, per Ru, are from rougher runs with fewer k-points, on the structure relaxed from parallel spins. With the full k-points, and relaxed only where that promised a gain, the best other state (spins opposed in all of the pairs at 6.23 Å and none at 8.37 Å) lies 0.2 meV per Ru higher. The list leaves out further states, from +266 up.", "The ground state leaves out spin–orbit coupling, which is strong on Ru, and can change or remove the moments, and with them the order and any gap."]}}